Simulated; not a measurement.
{"formula": "Fe6CoGe", "space_group": "P4/mmm", "property": "magnetocrystalline anisotropy and orbital moments", "method": {"name": "r²SCAN with spin–orbit coupling, in the projected form, by second variation, summed by tetrahedra, without the spins' canting", "program": "dft", "known_error": "On 20 ferromagnetic metals in our tests, given their measured structures and orders, it had the measured easy direction for 16 and the anisotropy constant within a factor of two for 10, but another order can reverse its sign. r²SCAN has no unique form for spins that can tilt. On 60 random magnets with small cells, in the DFT code but with smearing, older PAW data and coarser k-meshes, the spin–orbit part in its multicollinear form, which we trust less, differed from the projected form's by a median of 21%, and had the other sign for 6."}, "notes": ["The anisotropy field is 2K/M, the magnetic hardness is √(K/μ₀M²), and the bound on the energy product is for a coercivity as large as that field.", "The anisotropy is for 0 K, and includes the dipolar energy. We haven't tested the orbital moments against measurements.", "An element's sites are numbered as they come in the structure.", "The remaining notes are on the crystal's structure and ground state.", "r²SCAN puts the magnetic metals Cr, Fe and Co too low in energy beside many of their compounds, so one that has been made can seem unstable, most of all where that element is among its competing phases.", "r²SCAN can give a metal moments that are too large, or that the real one lacks, and can choose the wrong order."], "structure": {"cell": {"a": 4.065, "c": 5.759}, "sites": [["Fe", "1a", 0, 0, 0], ["Fe", "1d", 0.5, 0.5, 0.5], ["Fe", "4i", 0, 0.5, 0.2599], ["Co", "1b", 0, 0, 0.5], ["Ge", "1c", 0.5, 0.5, 0]], "relaxed_in": "r²SCAN", "starting_structure": "a calculated one from the Open Quantum Materials Database"}, "values": {"anisotropy_constant_MJ_per_m3": 0.47, "anisotropy_energy_meV_per_magnetic_atom": 0.04, "easy_axis": "c", "direction_is_clear_of_the_k_point_error": true, "anisotropy_field_T": 0.54, "magnetic_hardness_parameter": 0.35, "bound_on_the_energy_product_kJ_per_m3": 708, "spin_magnetisation_T": 2.18, "orbital_moments_μB": {"spins along c": {"Fe1": 0.047, "Fe2": 0.047, "Fe3": 0.066, "Co": 0.073}, "spins along a": {"Fe1": 0.052, "Fe2": 0.042, "Fe3": 0.062, "Co": 0.076}}}, "ground_state": {"method": "r²SCAN", "program": "dft", "energy_above_hull_meV_per_atom": 31, "magnetic_order": "ferromagnetic"}, "notes_on_the_results": {"notes": ["Spin–orbit coupling is added to the collinear state by second variation. In r²SCAN the spin moments within atomic spheres are Fe1 2.75, Fe2 2.61, Fe3 2.81, Co 2.05, Ge −0.07 μB. The magnetic atoms are taken to be those of Fe1, Fe2, Fe3 and Co.", "The easy axis is c. Spins at right angles to it, along a, cost 0.040 meV per magnetic atom more, so K = 0.47 MJ/m³, to within about 0.06 from the k-points and how they are summed.", "In meV per magnetic atom, the energy along a less that along c is made of +0.0323 from spin–orbit coupling in second variation with smearing, +0.0100 from removing the smearing and −0.0022 from the dipolar fields between the atoms (without a sample's shape). Half the change in each element's spin–orbit energy is Fe +0.0428, Co −0.0119, Ge +0.0015. That splits what two elements cause together equally between them, and would add up to the first part if second order were exact.", "Orbital moments are means over a site's atoms, projected on orthogonalised (Löwdin) atomic orbitals, in second variation, and positive where parallel to the atom's spin.", "The dipolar part is summed over the spin density of the run without spin–orbit coupling. It leaves out each atom's field on itself, taking an atom to be all the points that lie nearest to it.", "In its projected form, r²SCAN sees the spin density only along the direction that is being tested, so a tilt of the spins away from that direction has no exchange field. Symmetry lets the spins cant when they lie along some of these directions. The projected form leaves out the energy of that canting, which can exceed the whole anisotropy, and reverse its sign.", "The finest k-mesh has 4,536 points. The directions' energies are summed on it by tetrahedra, which have no smearing but converge more slowly with the k-mesh. The density, the spin and orbital moments and the elements' shares have a Gaussian smearing of 0.1 eV. The PAW data and the cutoff, of 561 eV, are the defaults of the DFT code."]}, "run_times": {"this_property": ["r²SCAN single point (8 atoms, 567 k-points, spin-polarised): 31 s on 4 vCPUs (Intel Xeon).", "NumPy and SciPy, dipolar sum over the spin density: 5 s on 4 vCPUs (Intel Xeon).", "r²SCAN single point with force-theorem magnetic anisotropy, continued from the converged state (8 atoms, 567 k-points, 4,536-point k-mesh for the non-self-consistent bands, spin-polarised): 7.3 min on 4 vCPUs (Intel Xeon).", "Together these used 32 vCPU-minutes."]}}